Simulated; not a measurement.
{"formula": "Sr6Y2Al4O15", "space_group": "C2", "property": "band gap", "method": {"name": "HSE06, without phonons or spin–orbit coupling, but for the values that name the coupling", "program": "dft"}, "notes": ["Coordinates of k are in the reciprocal axes of the conventional cell."], "values": {"band_gap_eV": 5.72, "gap_type": "indirect", "valence_top_at": "zone-boundary point k = (0, 0, 0.5)", "conduction_bottom_at": "Γ", "least_direct_gap_eV": 5.81, "least_direct_gap_at": "Γ", "band_gap_with_spin_orbit_eV": 5.72}, "structure": {"cell": {"a": 17.58, "b": 5.733, "c": 7.697, "beta": 90.75}, "sites": [["Sr", "2a", 0, 0, 0], ["Sr", "2b", 0, 0.9351, 0.5], ["Sr", "4c", 0.1591, 0.5644, 0.9671], ["Sr", "4c", 0.1733, 0.5451, 0.5042], ["Y", "4c", 0.157, 0.0404, 0.2463], ["Al", "4c", 0.0131, 0.5004, 0.2267], ["Al", "4c", 0.1907, 0.0521, 0.7561], ["O", "2a", 0, 0.5037, 0], ["O", "4c", 0.0432, 0.2159, 0.272], ["O", "4c", 0.0706, 0.6136, 0.6918], ["O", "4c", 0.0883, 0.7039, 0.2589], ["O", "4c", 0.1371, 0.0324, 0.9481], ["O", "4c", 0.1592, 0.0398, 0.5372], ["O", "4c", 0.2399, 0.3199, 0.7667], ["O", "4c", 0.2393, 0.3293, 0.2269]], "relaxed_in": "r²SCAN", "starting_structure": "a calculated one from the Materials Project"}, "ground_state": {"method": "r²SCAN", "program": "dft", "energy_above_hull_meV_per_atom": 0, "band_gap_eV": 4.82, "magnetic_order": "none"}, "notes_on_the_results": {"notes": ["Spin–orbit coupling doesn't change the gap in r²SCAN on this structure, and so is taken not to change HSE06's."], "on_the_method": {"known_error": "In our tests on crystals other than halides to which it gave 4 to 6 eV, HSE06 missed 14 measured band gaps by 0.4 eV on average, nearly always too narrow, and 28 edges of absorption by as much, either way."}}, "run_times": {"this_property": ["HSE06 single point with band energies (27 atoms, 15 k-points, bands at 3 k-points): 91 s on 16 vCPUs (AMD EPYC).", "r²SCAN+SOC single point with band energies (27 atoms, 24 k-points, with a search for the band edges): 13 min on 16 vCPUs (Intel Xeon).", "Together these used 3.9 vCPU-hours.", "Of these, the runs added for a study of the band edges with spin–orbit coupling used 3.4 vCPU-hours."]}}